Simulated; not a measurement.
{"material": "amorphous SiO₂/largely crystalline HfO₂ with an oxide layer of 75% Tc and 25% Na", "family": "dipole layers between amorphous silica and largely crystalline hafnia", "design": {"dopant": "Na", "codopant": "Tc", "share": 75}, "added_cations_1e14_per_cm2": {"Na": 1.81, "Tc": 5.44}, "method": "Learned potentials made this structure. NEP89 quenched the two films, and PET-MAD relaxed them, and then, with every mass set to 25 u, melted the middle of the stack at 5000 K, held it at 3200 K for 4.5 ps, cooled it to 1400 K in 9 ps and then to 100 K, and relaxed it. r²SCAN at 500 eV (PAW, Γ point, dipole correction) then relaxed it for up to 12 steps, towards 0.12 eV/Å. Atoms tagged 0 stayed where the potentials put them, and those tagged 2 moved as one body. The undoped stacks' and crystalline oxides' values were calculated beforehand in the DFT code, with the same PAW files. A threshold shift is the vacuum step of a blank, which is the same stack with a layer of HfO₂, less this stack's. In trials with Tc alone, no chain of bonds joined the silica to the hafnia in 8 of 11 cells. The shift of such a cell is that of two separate faces with the oxide between them, and not of a bonded gate stack.", "check_against_measurements": "This method missed its check: for six elements, differences between mean shifts were 0.32 V off, where 0.25 was allowed and predicting no change gives 0.44. That supports a large change's direction, and not its size. The other quantities are unchecked. No measured shift was compared for Na. No measured shift was compared for Tc.", "limits": "There is no silicon channel, gate metal or fixed charge, and the layer was put at the interface by hand. The potentials have no explicit long-range electrostatics. PET-MAD's energies favour large dipoles more than r²SCAN's do, so it probably exaggerates differences between layers. The slab's free faces can set its gap. The melt's height is fixed by an assumed volume for each oxide, which the added thickness mostly repeats.", "note": "This is one small glass. Its step scatters from glass to glass by 0.6 to 1.2 V, depending on the layer, so only the mean of many is a prediction. A state's shares are as the DFT code divides it among the atoms, and another division would give other shares.", "zero_of_the_shifts": "The blank only adds HfO₂ to HfO₂, which should shift nothing, yet its vacuum step lies 0.26 ± 0.05 V from that of the stack with no layer, for an unknown cause. So the zero of these shifts is unsure by about that much, and those from the blank were mostly more negative than the measured ones.", "r2SCAN": {"vacuum_step_hafnia_less_silica_eV": -0.972, "slab_gap_eV": 1.769, "highest_filled_state_shares": {"Si": 0.0, "O": 0.95, "Hf": 0.05, "Tc": 0.0, "Na": 0.0}, "lowest_empty_state_shares": {"Si": 0.01, "O": 0.48, "Hf": 0.01, "Tc": 0.49, "Na": 0.0}, "threshold_shift_V": -0.88, "largest_force_left_eV_per_angstrom": 0.068, "dopants": {"Na": {"effective_coordination_number": 4.21, "oxygen_bond_angstrom": 2.365, "share_of_its_oxygens_on_Si": 0.0, "share_of_its_oxygens_on_Hf": 0.44}, "Tc": {"effective_coordination_number": 3.93, "oxygen_bond_angstrom": 1.733, "share_of_its_oxygens_on_Si": 0.15, "share_of_its_oxygens_on_Hf": 0.33}}, "Si_O_Si_bridges": 46, "oxygens_on_one_Si": 4, "O_O_bonds": 0}, "structure_from_the_learned_potentials": {"cell_angstrom": [10.5, 10.5, 31.0], "elements": "Si Si Si O O O O O Si O O O O O O O O O Si O Si O O O Si O O O O O Si O Si O O Si Si O Si Si Si O O O Si O O O Si O O Si O Si Si O O O O O O O O Si O O O Si Si O Si Si Hf O O Hf Hf O Hf O O O O O O Hf O Hf O Hf Hf O O Hf Hf O O O O Hf O O Hf O O O O Hf Hf Hf O Hf O O O O O Hf O O O O O Hf O Hf Hf O Hf O O O Hf O Hf O O O O O Hf O O O O O O O O O O Tc Na O O O Na O O O Tc O Tc O O Tc Tc O O O O Tc O O", "tags": "101000110010010110110100101010110101100011110110011011010001100101011000122122212221121222221212122211121121112211112121112121221111222221211121111111111111111111111111111111", "positions_angstrom": [[4.763, 8.184, 11.212], [5.356, 6.507, 5.715], [5.536, 1.636, 9.007], [4.18, 5.397, 5.554], [1.628, 4.806, 5.482], [1.114, 8.47, 7.649], [3.277, 2.319, 11.792], [4.929, 4.259, 12.287], [8.049, 5.33, 5.927], [6.78, 2.412, 8.38], [9.604, 0.304, 12.758], [6.089, 2.103, 5.863], [2.906, 4.525, 7.778], [8.366, 0.533, 15.494], [0.042, 10.028, 5.85], [0.2, 5.199, 11.735], [5.123, 6.933, 12.166], [6.75, 5.894, 5.122], [2.836, 5.572, 8.995], [5.56, 9.449, 11.844], [1.043, 8.726, 6.057], [5.371, 7.937, 9.717], [2.514, 9.02, 5.498], [9.442, 9.755, 8.183], [0.413, 1.822, 9.372], [4.476, 9.098, 7.401], [3.174, 8.413, 11.131], [7.927, 3.803, 6.435], [1.88, 10.344, 12.311], [8.487, 1.21, 6.632], [0.246, 4.826, 10.185], [1.638, 1.174, 10.192], [0.017, 8.71, 8.807], [5.596, 9.963, 16.792], [3.513, 2.834, 5.841], [1.915, 1.425, 11.794], [8.787, 0.571, 11.36], [0.571, 7.324, 5.396], [4.574, 1.642, 6.214], [4.758, 7.742, 8.235], [4.16, 3.484, 11.08], [9.573, 1.393, 10.226], [5.913, 0.198, 9.616], [5.122, 2.646, 10.15], [0.358, 5.767, 5.835], [0.679, 3.387, 9.622], [0.74, 9.065, 10.237], [5.62, 6.753, 7.298], [9.351, 6.058, 8.361], [1.388, 5.86, 9.642], [9.243, 4.993, 9.557], [4.083, 9.208, 5.82], [3.622, 4.738, 10.167], [1.199, 5.976, 12.767], [9.804, 0.37, 7.054], [9.598, 7.44, 9.116], [4.896, 7.964, 5.096], [0.142, 5.61, 7.456], [4.504, 1.344, 7.819], [8.123, 9.661, 10.802], [2.786, 5.771, 12.489], [0.369, 1.413, 7.759], [4.37, 0.25, 5.396], [4.351, 5.68, 12.79], [9.456, 5.36, 5.1], [1.054, 7.642, 12.531], [3.315, 7.041, 8.401], [1.669, 8.862, 11.574], [6.62, 10.32, 11.007], [8.207, 6.273, 7.247], [3.06, 4.377, 6.155], [7.349, 2.369, 6.844], [6.384, 7.491, 20.351], [9.855, 5.261, 25.848], [6.359, 8.068, 25.903], [8.186, 0.076, 21.795], [1.109, 9.219, 25.472], [9.857, 0.011, 25.849], [8.106, 3.969, 25.477], [3.882, 0.641, 19.957], [1.107, 7.749, 24.082], [1.106, 5.225, 23.89], [2.856, 5.262, 25.844], [0.227, 1.078, 17.877], [6.654, 3.843, 21.608], [2.857, 1.386, 24.374], [0.758, 1.456, 14.902], [8.109, 9.218, 25.477], [6.354, 2.819, 25.904], [6.356, 1.382, 24.379], [1.107, 3.969, 25.472], [8.105, 2.498, 24.09], [6.369, 6.386, 22.21], [2.858, 6.635, 24.374], [8.302, 5.089, 21.807], [4.616, 10.475, 23.891], [4.628, 6.212, 20.23], [2.858, 8.072, 25.899], [4.612, 5.226, 23.892], [4.608, 3.969, 25.474], [1.155, 6.724, 20.379], [4.983, 8.609, 21.208], [0.936, 10.435, 21.763], [8.108, 7.748, 24.088], [3.074, 10.171, 17.048], [4.114, 7.726, 16.222], [8.106, 5.222, 23.894], [2.914, 2.463, 20.433], [9.825, 7.814, 20.557], [1.854, 0.069, 18.685], [4.61, 7.75, 24.086], [9.855, 1.383, 24.377], [2.934, 3.914, 21.892], [9.903, 4.031, 21.551], [2.858, 1.246, 22.27], [2.96, 6.365, 22.266], [8.106, 10.473, 23.894], [4.406, 10.421, 21.749], [6.356, 5.259, 25.851], [9.81, 1.176, 22.274], [2.598, 9.196, 21.772], [9.526, 7.722, 18.344], [1.106, 10.474, 23.89], [0.807, 2.972, 18.122], [9.86, 8.071, 25.9], [3.061, 7.606, 20.641], [4.611, 9.219, 25.475], [1.105, 2.498, 24.083], [1.138, 5.032, 21.612], [5.573, 8.08, 18.546], [6.277, 0.745, 22.186], [9.881, 6.495, 22.245], [6.358, 6.633, 24.378], [4.608, 2.5, 24.084], [9.856, 6.634, 24.376], [6.358, 0.009, 25.853], [2.858, 0.012, 25.842], [1.264, 1.271, 20.286], [2.855, 2.821, 25.898], [4.832, 3.338, 20.214], [4.734, 4.926, 21.769], [9.805, 9.172, 22.038], [9.858, 2.821, 25.901], [3.058, 8.655, 18.87], [10.254, 9.123, 15.126], [1.178, 6.749, 16.859], [6.018, 1.893, 18.526], [10.07, 4.848, 18.161], [0.574, 9.395, 19.856], [0.954, 2.463, 12.626], [5.403, 3.426, 16.05], [4.064, 4.309, 15.519], [4.428, 1.47, 16.958], [7.889, 1.698, 20.355], [1.496, 3.907, 19.833], [4.592, 5.673, 14.425], [8.813, 10.191, 17.868], [0.928, 5.079, 14.089], [3.024, 3.215, 14.726], [3.296, 4.902, 16.881], [6.646, 2.823, 19.8], [0.792, 3.609, 16.196], [9.042, 9.984, 14.346], [7.805, 9.048, 20.457], [7.844, 8.894, 13.919], [4.398, 8.887, 17.389], [0.518, 3.078, 14.467], [2.601, 2.155, 18.256], [9.369, 3.197, 14.278], [9.152, 6.308, 15.944], [7.279, 1.165, 11.728], [10.109, 6.389, 17.323], [8.186, 6.433, 20.279], [7.464, 4.064, 19.024]]}, "structure_after_r2SCAN": {"cell_angstrom": [10.5, 10.5, 31.0], "elements": "Si Si Si O O O O O Si O O O O O O O O O Si O Si O O O Si O O O O O Si O Si O O Si Si O Si Si Si O O O Si O O O Si O O Si O Si Si O O O O O O O O Si O O O Si Si O Si Si Hf O O Hf Hf O Hf O O O O O O Hf O Hf O Hf Hf O O Hf Hf O O O O Hf O O Hf O O O O Hf Hf Hf O Hf O O O O O Hf O O O O O Hf O Hf Hf O Hf O O O Hf O Hf O O O O O Hf O O O O O O O O O O Tc Na O O O Na O O O Tc O Tc O O Tc Tc O O O O Tc O O", "tags": "101000110010010110110100101010110101100011110110011011010001100101011000122122212221121222221212122211121121112211112121112121221111222221211121111111111111111111111111111111", "positions_angstrom": [[4.76, 8.185, 11.21], [5.356, 6.507, 5.715], [5.528, 1.65, 9.013], [4.18, 5.397, 5.554], [1.628, 4.806, 5.482], [1.114, 8.47, 7.649], [3.281, 2.298, 11.767], [4.887, 4.26, 12.318], [8.049, 5.33, 5.927], [6.78, 2.412, 8.38], [9.655, 0.4, 12.629], [6.089, 2.103, 5.863], [2.906, 4.525, 7.778], [8.392, 0.487, 15.381], [0.042, 10.028, 5.85], [0.177, 5.218, 11.719], [5.097, 6.918, 12.145], [6.75, 5.894, 5.122], [2.836, 5.573, 8.996], [5.58, 9.433, 11.852], [1.043, 8.726, 6.057], [5.37, 7.94, 9.714], [2.514, 9.02, 5.498], [9.442, 9.755, 8.183], [0.392, 1.855, 9.357], [4.476, 9.098, 7.401], [3.177, 8.445, 11.127], [7.927, 3.803, 6.435], [1.874, 10.36, 12.315], [8.487, 1.21, 6.632], [0.248, 4.837, 10.176], [1.563, 1.187, 10.226], [0.017, 8.71, 8.807], [5.464, 10.316, 16.638], [3.513, 2.834, 5.841], [1.891, 1.45, 11.818], [8.758, 0.628, 11.282], [0.571, 7.324, 5.396], [4.574, 1.642, 6.214], [4.758, 7.742, 8.235], [4.151, 3.488, 11.085], [9.497, 1.476, 10.138], [5.871, 0.21, 9.629], [5.131, 2.676, 10.147], [0.358, 5.767, 5.835], [0.698, 3.412, 9.591], [0.74, 9.078, 10.23], [5.62, 6.753, 7.298], [9.351, 6.058, 8.361], [1.389, 5.876, 9.641], [9.244, 4.99, 9.547], [4.083, 9.208, 5.82], [3.619, 4.743, 10.169], [1.173, 6.004, 12.745], [9.804, 0.37, 7.054], [9.598, 7.44, 9.114], [4.896, 7.964, 5.096], [0.142, 5.61, 7.456], [4.504, 1.344, 7.819], [8.117, 9.703, 10.742], [2.75, 5.773, 12.455], [0.369, 1.413, 7.759], [4.37, 0.25, 5.396], [4.306, 5.688, 12.789], [9.456, 5.36, 5.1], [1.044, 7.664, 12.509], [3.315, 7.041, 8.401], [1.672, 8.886, 11.568], [6.607, 10.323, 11.002], [8.207, 6.273, 7.247], [3.06, 4.377, 6.155], [7.349, 2.369, 6.844], [6.071, 7.882, 20.168], [9.53, 5.702, 25.685], [6.033, 8.509, 25.74], [7.89, 0.509, 21.617], [0.783, 9.66, 25.309], [9.532, 0.452, 25.686], [7.781, 4.409, 25.314], [3.364, 0.928, 19.823], [0.782, 8.19, 23.919], [0.78, 5.665, 23.727], [2.53, 5.702, 25.681], [0.071, 1.235, 17.684], [6.374, 4.245, 21.428], [2.532, 1.826, 24.211], [0.458, 1.527, 14.85], [7.784, 9.659, 25.314], [6.029, 3.259, 25.741], [6.031, 1.823, 24.216], [0.781, 4.41, 25.309], [7.779, 2.938, 23.927], [6.045, 6.799, 22.036], [2.532, 7.076, 24.211], [7.98, 5.53, 21.662], [4.29, 10.915, 23.728], [4.27, 6.64, 20.08], [2.533, 8.512, 25.736], [4.287, 5.666, 23.729], [4.282, 4.41, 25.311], [0.83, 7.063, 20.226], [4.692, 9.071, 20.952], [0.669, 10.884, 21.583], [7.782, 8.189, 23.925], [2.945, 10.518, 16.868], [3.968, 8.12, 15.934], [7.781, 5.662, 23.731], [2.558, 2.89, 20.328], [9.544, 8.2, 20.404], [1.764, 0.368, 18.53], [4.284, 8.19, 23.923], [9.529, 1.824, 24.214], [2.577, 4.333, 21.807], [9.568, 4.452, 21.475], [2.506, 1.671, 22.098], [2.654, 6.793, 22.092], [7.781, 10.913, 23.731], [4.086, 10.809, 21.615], [6.031, 5.7, 25.688], [9.516, 1.586, 22.124], [2.344, 9.59, 21.77], [9.35, 8.05, 18.213], [0.78, 10.915, 23.727], [0.473, 3.142, 18.136], [9.535, 8.511, 25.737], [2.661, 8.071, 20.479], [4.285, 9.66, 25.312], [0.779, 2.939, 23.92], [0.814, 5.424, 21.49], [5.395, 8.312, 18.274], [5.95, 1.21, 21.966], [9.542, 6.95, 22.083], [6.033, 7.073, 24.215], [4.282, 2.94, 23.921], [9.531, 7.074, 24.212], [6.032, 0.45, 25.69], [2.533, 0.452, 25.679], [0.835, 1.725, 20.048], [2.53, 3.262, 25.735], [4.467, 3.684, 20.203], [4.364, 5.366, 21.61], [9.527, 9.633, 21.799], [9.532, 3.261, 25.738], [2.928, 8.943, 18.633], [10.482, 9.249, 14.973], [0.77, 6.895, 16.559], [5.583, 2.033, 18.709], [9.718, 5.094, 18.022], [0.604, 9.65, 19.795], [0.975, 2.53, 12.641], [5.211, 3.964, 16.51], [3.877, 4.645, 15.732], [4.259, 1.827, 16.834], [7.72, 2.137, 20.221], [1.154, 4.287, 19.74], [4.488, 5.767, 14.432], [8.686, 10.422, 17.662], [0.896, 5.121, 14.076], [2.997, 3.354, 15.055], [2.962, 5.442, 16.876], [6.318, 3.14, 19.768], [0.438, 3.7, 16.142], [9.206, 10.04, 14.23], [7.515, 9.446, 20.29], [8.122, 8.866, 13.739], [4.261, 9.212, 17.161], [0.319, 3.172, 14.427], [2.34, 2.566, 18.135], [9.212, 3.34, 14.041], [8.652, 6.6, 15.919], [7.255, 1.177, 11.713], [9.745, 6.633, 17.191], [7.883, 6.82, 20.094], [6.924, 4.324, 18.756]]}, "run_times": ["melt and quench of 2 cells with the learned potential PET-MAD, 64 runs (174 atoms): 2,402 to 5,936 s each on 4 vCPUs (AMD EPYC, Intel Xeon).", "r²SCAN relaxation, 128 runs (174 atoms): 200 to 1,229 s each on 16 vCPUs (AMD EPYC, Intel Xeon).", "HSE06 single point, 3 runs (174 atoms): 1,116 to 1,695 s each on 16 vCPUs (Intel Xeon)."]}